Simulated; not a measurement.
{"formula": "Tl3Sr2PaSe6", "space_group": "C2/m", "property": "refractive index and optical absorption", "method": {"name": "r²SCAN+rVV10 by independent particles, moved to HSE06's gap, without excitons, local fields, phonons or spin–orbit coupling", "program": "dft", "known_error": "In our tests on 54 crystals with direct gaps over 1.2 eV, it missed the refractive index measured below the gap by 3% on average, while Abbe numbers were about a quarter too high, and absorption near the edge was often only half the measured."}, "notes": ["If p, d or f levels of Tl and Pa form a band edge, spin–orbit coupling mixes them, which can brighten a weak or forbidden transition, though not one that parity forbids. r²SCAN+rVV10 misplaces the f levels of Pa, so the transitions from or to them are unreliable.", "The onsets share the error of HSE06's gap. In our three tests on gaps that end in an empty f level, HSE06 without spin–orbit coupling lay 0 to 1.1 eV above the measured optical gap.", "Coordinates of k are in the reciprocal axes of the conventional cell.", "The remaining notes are on the crystal's structure and ground state.", "Few compounds of Pa have been made, so a missing competing phase is likelier than usual.", "The gap in r²SCAN+rVV10 is typically 20 to 30% too narrow, by our tests.", "With spin–orbit coupling a gap in r²SCAN+rVV10 is usually too narrow, so it needn't be nearer the real one than the gap without."], "caution": "Some of these results are doubtful; see the notes after them.", "values": {"refractive_index_at_long_wavelengths": 2.56, "electronic_permittivity": 6.56, "refractive_index_at_589_nm": 2.78, "refractive_index_at_589_nm_by_polarisation": {"along a": 2.72, "along b": 2.73, "perpendicular to the ab plane": 2.89}, "birefringence_at_long_wavelengths": 0.122, "birefringence_at_589_nm": 0.167, "abbe_number": null, "onset_of_direct_absorption_at_1_per_μm_eV": 2.78, "onset_above_band_gap_eV": 0.6, "onset_of_direct_absorption_at_10_per_μm_eV": 3.15, "direct_absorption_at_589_nm_per_μm": 0, "efficiency_of_an_ideal_solar_cell_0.5_μm_thick_by_direct_absorption_percent": 6.3}, "structure": {"cell": {"a": 7.555, "b": 13.004, "c": 7.952, "beta": 108.09}, "sites": [["Tl", "2a", 0, 0, 0], ["Tl", "4g", 0, 0.3299, 0], ["Sr", "4h", 0, 0.1657, 0.5], ["Pa", "2d", 0, 0.5, 0.5], ["Se", "4i", 0.2716, 0, 0.7206], ["Se", "8j", 0.2215, 0.3491, 0.7112]], "relaxed_in": "r²SCAN+rVV10", "starting_structure": "a calculated one from the Alexandria database"}, "ground_state": {"method": "r²SCAN+rVV10", "program": "dft", "energy_above_hull_meV_per_atom": 0, "magnetic_order": "none"}, "notes_on_the_results": {"notes": ["Every transition is moved up by 0.74 eV, which makes the least direct gap 2.23 eV, as in HSE06. The band gap in HSE06 is 2.17 eV, and without phonons nothing is absorbed between the two.", "The transition across r²SCAN+rVV10's least direct gap, at the zone-boundary point k = (0, 0, 0.5), is forbidden or nearly so: its Kane energy 2|p|²/m is under 0.01 eV. The first transition at that point whose mean Kane energy is 1 eV or more lies 1.31 eV higher.", "Direct absorption that is under 1 per μm, but can still matter in a thick piece, begins at the least direct gap of 2.23 eV.", "The polarisations' onsets lie close together: their spread, from where one reaches 1 per μm to where all do, is 0.05 eV.", "Up to 9 eV, the mean ε₂, smoothed by 0.1 eV, has peaks of 6.3 at 3.7 eV and 14 at 4.9 eV.", "The mean index rises by 0.2236 from 656 to 486 nm, for an Abbe number of 8.0, which doesn't count, since the crystal absorbs at or near those wavelengths.", "Sunlight (AM1.5G) offers 11.1 mA/cm² above the band gap of 2.17 eV, of which a film 500 nm thick on a mirror, with no reflection at its front, absorbs 3.7 by direct transitions. With only the radiative loss of a perfect absorber with that gap, a film's efficiency would be 6.3%.", "Spin–orbit coupling, which is left out, narrows the least direct gap by 0.12 eV, and may move the onsets by as much."]}, "run_times": {"this_property": ["HSE06 single point with band energies (12 atoms, 36 k-points, bands at 5 k-points): 2.8 min on 16 vCPUs (AMD EPYC).", "r²SCAN+rVV10 single point with independent-particle optics (12 atoms, 45 k-points, 171 bands, k·p interpolation between the k-points): 2.5 min on 4 vCPUs (Intel Xeon).", "r²SCAN+rVV10 single point with independent-particle optics (12 atoms, 45 k-points, 1 k-point for the optics, 42 empty bands): 60 s on 4 vCPUs (Intel Xeon).", "Together these used 60 vCPU-minutes."]}}